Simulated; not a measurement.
{"formula": "Zr2Rh2Au", "space_group": "P4/mbm", "property": "electric field gradients and quadrupole couplings", "method": {"name": "r²SCAN", "program": "dft", "known_error": "These runs use's own PAW data, which differ from the ground state's."}, "notes": ["The gradients are for atoms at rest. Vzz is the tensor's principal value of largest size. A coupling is the size of eQVzz/h, for the isotope's tabulated quadrupole moment Q (Stone, IAEA, INDC(NDS)-0833, 2021).", "Spin–orbit coupling is left out, which can move the gradients at and beside Au. In our tests it moved some heavy elements' by next to nothing, and Bi's in Bi₂Se₃ by over half."], "caution": "Some of these results are doubtful; see the notes after them.", "values": {"sites": {"Zr": {"Vzz_1e21_V_per_m2": 5.0, "asymmetry": 0.18, "isotope": "91Zr", "quadrupole_coupling_size_MHz": 21.3, "highest_NQR_line_MHz": 6.34}, "Rh": {"Vzz_1e21_V_per_m2": 10.2, "asymmetry": 0.66}, "Au": {"Vzz_1e21_V_per_m2": 34.5, "asymmetry": 0.0, "Vzz_axis": "along c", "isotope": "197Au", "quadrupole_coupling_size_MHz": 457, "highest_NQR_line_MHz": 228}}}, "structure": {"cell": {"a": 7.409, "c": 3.266}, "sites": [["Zr", "4g", 0.1672, 0.6672, 0], ["Rh", "4h", 0.3649, 0.8649, 0.5], ["Au", "2b", 0, 0, 0.5]], "relaxed_in": "r²SCAN", "starting_structure": "a calculated one from the Alexandria database"}, "ground_state": {"method": "r²SCAN", "program": "dft", "energy_above_hull_meV_per_atom": 40, "magnetic_order": "none"}, "notes_on_the_results": {"notes": ["By Löwdin's projections in the DFT code, Au's d orbitals hold 9.62 electrons, and dxy + dx²−y² − (dxz + dyz)/2 − dz² is −0.07, with z along the axis of Vzz. These counts move charge from anions to cations, so they compare only between sites with like neighbours, and to about 0.03 electron. A positive imbalance makes Vzz more positive, but uneven p orbitals, which aren't counted, often outweigh it.", "The gradient at Au is less sure than the known error says. Those of linear gold(I) were 11 to 38% too small, and those of square-planar gold(III) up to 1.9 mm/s off, most of all where the measured one is near zero.", "At Zr and Rh, a coarser mesh of k-points may change the gradient by up to a quarter, or by 0.04 × 10²¹ V/m² where it is small."]}, "run_times": {"this_property": ["r²SCAN single point with electric field gradients (10 atoms, 2,176 k-points): 80 s on 4 vCPUs (Intel Xeon).", "r²SCAN single point with electric field gradients on a coarser k-mesh as a check (10 atoms, 1,078 k-points): 47 s on 4 vCPUs (Intel Xeon).", "r²SCAN single point (10 atoms, 500 k-points): 39 s on 4 vCPUs (Intel Xeon).", "Together these used 11 vCPU-minutes."]}}